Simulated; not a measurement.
{"material": "amorphous Ti₀.₆Hf₀.₄O₂ on GaSb", "family": "amorphous insulators on silicon, germanium and other cubic channels", "design": {"channel": "GaSb", "host": "Ti", "guest": "Hf", "share": 0.4, "nitrogen": 0}, "what": "one periodic stack of amorphous Ti₀.₆Hf₀.₄O₂ and GaSb(001), with two interfaces", "formula": "Ga48Hf20Ti30O112Sb40", "method": "A stack is periodic, with two abrupt interfaces on GaSb(001), and has no native oxide, interlayer, hydrogen or fixed charge. Both of the channel's faces end in Ga. The insulator has just enough extra anions to take the electrons of the faces' cut bonds. The insulator was melted and quenched between the faces by the learned potential PET-MAD, with every mass set to 25 u, under restraints that keep the channel whole, its back bonds free of anions, the anions apart and the film unpolarised. Then r²SCAN relaxed it for up to about eight steps at one k-point, with the channel's inner planes held, and lined up the two sides by the potentials at their atoms. The insulator's edges are medians over 6 cells of the glass alone, which PET-MAD quenched and r²SCAN relaxed. They are from PBE0 with 1/ε∞ of exact exchange, in one snapshot of PET-MAD's zero-point and 300 K vibrations. The channel's edges are HSE06's at r²SCAN's lattice, with the valence edge raised as spin–orbit coupling raises r²SCAN's. The code is our DFT code, but for the channel's lattice and spin–orbit shift and the glass's ε∞, which are VASP's.", "check_against_measurements": {"summary": "This method failed its check, against internal photoemission from one group on 12 channels and photoemission from seven groups on silicon. Between channels, a change in the insulator's conduction edge over the channel's valence edge was 0.68 eV off (root mean square), where 0.5 was allowed and predicting no change gives 0.70. A change of insulator was 0.69 eV off for electrons, against 0.64, and 0.87 for holes, against 0.92. Without silica, both were about twice as far off as predicting no change. Against internal photoemission, the conduction edges of insulators other than silica lay 0.5 eV too low on silicon, on average, and 0.5 eV too high on germanium. Barriers for holes were 0.7 eV too high on average, and Al₂O₃'s and HfO₂'s on silicon 0.9 to 2.3 eV too high. Nine of the alloy channels weren't compared, SiGe among them. The channel's gap, which the barrier for electrons subtracts, is unchecked, as are the density, the permittivity and the bonds.", "properties": {}}, "caveats": ["The potential feels no long-range field, and it sets where the ions near the interface end up, and so the interface's dipole. Melting eight pairs again in r²SCAN moved their mean barriers by up to 0.7 eV, and the standard errors leave that out.", "A stack has a gap if r²SCAN gives it over 0.3 eV at its one k-point. The others are averaged in, and the mean is unsound if they are the majority.", "By our own rule, a cell is partly crystallised if its cations' strongest Bragg peak is over half a perfect crystal's. Glassy ones have 0.15 to 0.4 of it, and some lie between.", "The hybrid's gaps of these glasses can miss those of real films by about 2 eV either way. Silica's is 9.9 eV against a measured 8.9 (Afanas'ev and Stesmans, 2000)."], "this_stack": {"electron_barrier_ev": 0.882, "hole_barrier_ev": 3.514, "r2scan_gap_at_one_k_point_ev": 0.737}, "mean_of_all_stacks": {"electron_barrier_ev": 0.994, "hole_barrier_ev": 3.404, "percent_with_a_gap": 100.0}, "partly_crystallised": false, "strongest_bragg_peak_of_the_cations": 0.172, "mean_atom_of_the_channel_faces": {"bonds_to_insulator_anions": 2.0, "bonds_to_insulator_cations": 0.062, "bonds_along_the_face": 0.0, "share_with_under_four_bonds": 0.0}, "largest_force_left_ev_angstrom": 0.084, "quench_ps": 13.8, "structure_from_learned_potential": {"lattice_angstrom": [[12.272, 0.0, 0.0], [0.0, 12.272, 0.0], [0.0, 0.0, 32.752]], "sites_fractional": [["Ga", 0.9721, 0.9878, 0.4798], ["Ga", 0.2684, 0.2841, 0.4659], ["Ga", 0.9758, 0.4805, 0.4745], ["Ga", 0.2868, 0.8047, 0.4761], ["Ga", 0.4897, 0.9816, 0.4633], ["Ga", 0.7714, 0.2812, 0.4642], ["Ga", 0.4764, 0.4867, 0.4633], ["Ga", 0.7711, 0.7905, 0.4781], ["Sb", 0.1148, 0.3788, 0.4227], ["Sb", 0.374, 0.1308, 0.4226], ["Sb", 0.1229, 0.8842, 0.4294], ["Sb", 0.3694, 0.6412, 0.4249], ["Sb", 0.6228, 0.3806, 0.4191], ["Sb", 0.8769, 0.1246, 0.4243], ["Sb", 0.6338, 0.8731, 0.4207], ["Sb", 0.8746, 0.634, 0.4292], ["Ga", 0.9994, 0.248, 0.3755], ["Ga", 0.2472, 0.0019, 0.3775], ["Ga", 0.0041, 0.7506, 0.3794], ["Ga", 0.2487, 0.5051, 0.3775], ["Ga", 0.4995, 0.249, 0.3744], ["Ga", 0.7512, 0.0036, 0.3754], ["Ga", 0.5026, 0.7504, 0.3758], ["Ga", 0.7559, 0.5095, 0.3769], ["Sb", 0.125, 0.125, 0.3279], ["Sb", 0.375, 0.375, 0.3279], ["Sb", 0.125, 0.625, 0.3279], ["Sb", 0.375, 0.875, 0.3279], ["Sb", 0.625, 0.125, 0.3279], ["Sb", 0.875, 0.375, 0.3279], ["Sb", 0.625, 0.625, 0.3279], ["Sb", 0.875, 0.875, 0.3279], ["Ga", 0.0, 0.0, 0.281], ["Ga", 0.25, 0.25, 0.281], ["Ga", 0.0, 0.5, 0.281], ["Ga", 0.25, 0.75, 0.281], ["Ga", 0.5, 0.0, 0.281], ["Ga", 0.75, 0.25, 0.281], ["Ga", 0.5, 0.5, 0.281], ["Ga", 0.75, 0.75, 0.281], ["Sb", 0.125, 0.375, 0.2342], ["Sb", 0.375, 0.125, 0.2342], ["Sb", 0.125, 0.875, 0.2342], ["Sb", 0.375, 0.625, 0.2342], ["Sb", 0.625, 0.375, 0.2342], ["Sb", 0.875, 0.125, 0.2342], ["Sb", 0.625, 0.875, 0.2342], ["Sb", 0.875, 0.625, 0.2342], ["Ga", 0.0, 0.25, 0.1873], ["Ga", 0.25, 0.0, 0.1873], ["Ga", 0.0, 0.75, 0.1873], ["Ga", 0.25, 0.5, 0.1873], ["Ga", 0.5, 0.25, 0.1873], ["Ga", 0.75, 0.0, 0.1873], ["Ga", 0.5, 0.75, 0.1873], ["Ga", 0.75, 0.5, 0.1873], ["Sb", 0.125, 0.125, 0.1405], ["Sb", 0.375, 0.375, 0.1405], ["Sb", 0.125, 0.625, 0.1405], ["Sb", 0.375, 0.875, 0.1405], ["Sb", 0.625, 0.125, 0.1405], ["Sb", 0.875, 0.375, 0.1405], ["Sb", 0.625, 0.625, 0.1405], ["Sb", 0.875, 0.875, 0.1405], ["Ga", 0.0025, 0.9943, 0.0951], ["Ga", 0.2569, 0.2458, 0.0957], ["Ga", 0.9993, 0.5005, 0.0952], ["Ga", 0.2546, 0.7492, 0.0923], ["Ga", 0.4983, 0.9999, 0.0934], ["Ga", 0.7472, 0.2544, 0.0924], ["Ga", 0.5075, 0.4988, 0.0916], ["Ga", 0.7493, 0.7496, 0.0919], ["Sb", 0.1367, 0.3798, 0.0543], ["Sb", 0.3681, 0.1221, 0.0452], ["Sb", 0.1291, 0.8816, 0.0456], ["Sb", 0.3871, 0.6298, 0.0463], ["Sb", 0.6395, 0.3863, 0.0409], ["Sb", 0.8784, 0.1206, 0.0519], ["Sb", 0.6233, 0.8773, 0.0464], ["Sb", 0.8797, 0.618, 0.0437], ["Ga", 0.0193, 0.2426, 0.0142], ["Ga", 0.2033, 0.0444, 0.9981], ["Ga", 0.0334, 0.7237, 0.0047], ["Ga", 0.2488, 0.509, 0.006], ["Ga", 0.5194, 0.2318, 0.0063], ["Ga", 0.7286, 0.029, 0.0062], ["Ga", 0.4844, 0.7765, 0.9976], ["Ga", 0.8257, 0.4577, 0.99], ["O", 0.5535, 0.8803, 0.6251], ["O", 0.2076, 0.7717, 0.9164], ["O", 0.1782, 0.9678, 0.6391], ["O", 0.4256, 0.0284, 0.9068], ["O", 0.5202, 0.4929, 0.5189], ["O", 0.4377, 0.7945, 0.8936], ["O", 0.2853, 0.9114, 0.854], ["O", 0.5859, 0.8592, 0.7307], ["O", 0.0971, 0.0106, 0.7935], ["O", 0.4723, 0.2541, 0.5181], ["O", 0.5068, 0.4258, 0.8195], ["Hf", 0.2322, 0.3924, 0.9074], ["Hf", 0.9632, 0.6596, 0.8127], ["O", 0.7099, 0.0422, 0.711], ["O", 0.9995, 0.3316, 0.6833], ["Hf", 0.1221, 0.1305, 0.9126], ["Ti", 0.603, 0.2643, 0.6142], ["Hf", 0.6021, 0.1742, 0.7036], ["Ti", 0.2592, 0.6846, 0.7887], ["Ti", 0.9365, 0.3427, 0.6256], ["Ti", 0.8954, 0.3694, 0.8022], ["O", 0.1577, 0.6481, 0.5914], ["Hf", 0.2004, 0.2884, 0.6329], ["Ti", 0.6613, 0.1779, 0.9338], ["O", 0.8532, 0.3933, 0.4912], ["Ti", 0.4131, 0.096, 0.7867], ["O", 0.3338, 0.7723, 0.6089], ["Hf", 0.4244, 0.8261, 0.8316], ["O", 0.5102, 0.3755, 0.5918], ["Ti", 0.1387, 0.6541, 0.9335], ["Hf", 0.0337, 0.9707, 0.6718], ["O", 0.9328, 0.6601, 0.8762], ["O", 0.5089, 0.2277, 0.9494], ["O", 0.8321, 0.8969, 0.8738], ["O", 0.9283, 0.9333, 0.9403], ["O", 0.94, 0.1077, 0.7014], ["O", 0.9674, 0.6452, 0.747], ["Hf", 0.9755, 0.825, 0.8969], ["O", 0.4032, 0.7583, 0.7715], ["O", 0.7572, 0.2803, 0.9382], ["Ti", 0.5176, 0.0207, 0.6267], ["O", 0.2696, 0.2167, 0.9159], ["O", 0.5879, 0.2587, 0.8816], ["O", 0.6477, 0.654, 0.6104], ["O", 0.7245, 0.9421, 0.794], ["O", 0.2834, 0.1792, 0.667], ["O", 0.871, 0.8887, 0.4964], ["Ti", 0.9123, 0.2487, 0.721], ["O", 0.3565, 0.4029, 0.4798], ["O", 0.2411, 0.2598, 0.5217], ["O", 0.2018, 0.8277, 0.7831], ["O", 0.0857, 0.8544, 0.5797], ["O", 0.7133, 0.2544, 0.5175], ["Hf", 0.3274, 0.8984, 0.9214], ["O", 0.5139, 0.5463, 0.898], ["O", 0.8814, 0.3249, 0.8651], ["O", 0.6828, 0.7116, 0.5135], ["O", 0.8831, 0.2082, 0.6326], ["O", 0.5943, 0.7916, 0.8445], ["Ti", 0.0174, 0.7443, 0.6042], ["O", 0.1302, 0.1837, 0.5953], ["O", 0.5487, 0.1391, 0.5842], ["O", 0.8629, 0.4573, 0.6486], ["O", 0.0571, 0.5083, 0.5207], ["O", 0.0422, 0.0883, 0.5134], ["O", 0.929, 0.3422, 0.9861], ["O", 0.106, 0.4432, 0.7398], ["O", 0.0476, 0.3766, 0.8179], ["O", 0.0428, 0.7982, 0.838], ["Hf", 0.8132, 0.6096, 0.6168], ["O", 0.869, 0.7522, 0.6006], ["Ti", 0.1563, 0.1414, 0.5422], ["Hf", 0.9267, 0.3134, 0.9235], ["O", 0.3803, 0.8645, 0.9766], ["Ti", 0.9453, 0.7522, 0.7074], ["Hf", 0.3881, 0.3824, 0.5423], ["O", 0.8321, 0.835, 0.7202], ["O", 0.0531, 0.8796, 0.724], ["O", 0.9225, 0.3577, 0.5687], ["O", 0.3206, 0.3405, 0.6003], ["O", 0.1407, 0.5314, 0.9059], ["O", 0.449, 0.5482, 0.6422], ["Ti", 0.7941, 0.3761, 0.5468], ["O", 0.5082, 0.1702, 0.7536], ["O", 0.8775, 0.5151, 0.8242], ["O", 0.4028, 0.1862, 0.8334], ["O", 0.2695, 0.091, 0.7727], ["O", 0.4592, 0.9636, 0.7992], ["Hf", 0.2415, 0.9019, 0.5851], ["O", 0.7256, 0.6517, 0.8909], ["O", 0.1528, 0.0535, 0.7059], ["O", 0.288, 0.5178, 0.5535], ["Hf", 0.4221, 0.1845, 0.8989], ["O", 0.6426, 0.1486, 0.9955], ["O", 0.2502, 0.4413, 0.843], ["Ti", 0.0918, 0.5186, 0.5732], ["Ti", 0.4262, 0.4103, 0.6413], ["O", 0.5767, 0.7212, 0.9596], ["O", 0.213, 0.0099, 0.9431], ["O", 0.1234, 0.6027, 0.8055], ["Ti", 0.5488, 0.4217, 0.8724], ["O", 0.7005, 0.4331, 0.8703], ["Hf", 0.6125, 0.6086, 0.5484], ["Ti", 0.8207, 0.5485, 0.8819], ["O", 0.8208, 0.7432, 0.8073], ["O", 0.8773, 0.6404, 0.6766], ["O", 0.1047, 0.5745, 0.6816], ["O", 0.0067, 0.7271, 0.9475], ["O", 0.9771, 0.2263, 0.7724], ["Hf", 0.5681, 0.6949, 0.9021], ["O", 0.3998, 0.8898, 0.4888], ["O", 0.3258, 0.6875, 0.8349], ["O", 0.8841, 0.9849, 0.644], ["Ti", 0.297, 0.0371, 0.6699], ["O", 0.7473, 0.132, 0.8815], ["Hf", 0.1306, 0.1833, 0.7944], ["Ti", 0.3026, 0.6639, 0.5663], ["Ti", 0.7169, 0.9168, 0.7389], ["Ti", 0.1422, 0.9131, 0.8346], ["O", 0.2875, 0.4398, 0.9598], ["Ti", 0.7373, 0.2749, 0.858], ["O", 0.9695, 0.5836, 0.5935], ["O", 0.0877, 0.4022, 0.6141], ["O", 0.4818, 0.0634, 0.6788], ["O", 0.1042, 0.1529, 0.9816], ["O", 0.3976, 0.3569, 0.8834], ["O", 0.7643, 0.2887, 0.8048], ["O", 0.369, 0.9998, 0.6184], ["O", 0.7531, 0.5177, 0.5628], ["Ti", 0.2111, 0.505, 0.708], ["O", 0.4644, 0.6656, 0.5678], ["O", 0.2403, 0.3115, 0.7826], ["Ti", 0.7378, 0.8385, 0.8322], ["O", 0.2875, 0.4074, 0.6742], ["O", 0.0741, 0.9653, 0.8819], ["O", 0.2592, 0.7702, 0.532], ["O", 0.8881, 0.4098, 0.7474], ["O", 0.152, 0.6242, 0.9898], ["Ti", 0.848, 0.0266, 0.9111], ["Hf", 0.4924, 0.7231, 0.627], ["O", 0.0877, 0.3095, 0.9178], ["Ti", 0.8171, 0.1012, 0.6626], ["O", 0.2433, 0.0252, 0.547], ["O", 0.7661, 0.238, 0.7082], ["O", 0.6621, 0.1331, 0.6446], ["O", 0.8583, 0.4789, 0.9319], ["O", 0.0201, 0.8007, 0.6573], ["Ti", 0.1777, 0.9535, 0.7468], ["Hf", 0.9629, 0.5021, 0.702], ["O", 0.5775, 0.0497, 0.5015], ["O", 0.3209, 0.9325, 0.7166], ["O", 0.737, 0.0345, 0.9482], ["O", 0.4406, 0.7402, 0.685], ["Hf", 0.3683, 0.3462, 0.821], ["O", 0.9491, 0.1456, 0.9179], ["O", 0.7234, 0.3168, 0.5947], ["Ti", 0.4409, 0.8324, 0.7257], ["Ti", 0.5834, 0.1709, 0.5286], ["Ti", 0.154, 0.4517, 0.7967], ["O", 0.2814, 0.5624, 0.7531], ["O", 0.1371, 0.1672, 0.8521], ["O", 0.5378, 0.3072, 0.6663]]}, "structure_after_r2scan": {"lattice_angstrom": [[12.272, 0.0, 0.0], [0.0, 12.272, 0.0], [0.0, 0.0, 32.752]], "sites_fractional": [["Ga", 0.9668, 0.9806, 0.4765], ["Ga", 0.2636, 0.2733, 0.4637], ["Ga", 0.9717, 0.4729, 0.4716], ["Ga", 0.2858, 0.7991, 0.4737], ["Ga", 0.4895, 0.9786, 0.4643], ["Ga", 0.7693, 0.2783, 0.4548], ["Ga", 0.4711, 0.4763, 0.4621], ["Ga", 0.7663, 0.7798, 0.4758], ["Sb", 0.1131, 0.3739, 0.4216], ["Sb", 0.3751, 0.1256, 0.4224], ["Sb", 0.1222, 0.8814, 0.4287], ["Sb", 0.3692, 0.6363, 0.425], ["Sb", 0.6187, 0.3823, 0.4153], ["Sb", 0.8775, 0.12, 0.4212], ["Sb", 0.6312, 0.8711, 0.4207], ["Sb", 0.875, 0.631, 0.4282], ["Ga", 0.9985, 0.2457, 0.3738], ["Ga", 0.2461, 0.0001, 0.377], ["Ga", 0.0042, 0.7498, 0.3787], ["Ga", 0.2475, 0.5034, 0.3771], ["Ga", 0.4965, 0.2457, 0.3733], ["Ga", 0.7483, 0.0002, 0.3744], ["Ga", 0.5012, 0.7485, 0.3756], ["Ga", 0.7561, 0.5108, 0.3755], ["Sb", 0.125, 0.125, 0.3279], ["Sb", 0.375, 0.375, 0.3279], ["Sb", 0.125, 0.625, 0.3279], ["Sb", 0.375, 0.875, 0.3279], ["Sb", 0.625, 0.125, 0.3279], ["Sb", 0.875, 0.375, 0.3279], ["Sb", 0.625, 0.625, 0.3279], ["Sb", 0.875, 0.875, 0.3279], ["Ga", 0.0, 0.0, 0.281], ["Ga", 0.25, 0.25, 0.281], ["Ga", 0.0, 0.5, 0.281], ["Ga", 0.25, 0.75, 0.281], ["Ga", 0.5, 0.0, 0.281], ["Ga", 0.75, 0.25, 0.281], ["Ga", 0.5, 0.5, 0.281], ["Ga", 0.75, 0.75, 0.281], ["Sb", 0.125, 0.375, 0.2342], ["Sb", 0.375, 0.125, 0.2342], ["Sb", 0.125, 0.875, 0.2342], ["Sb", 0.375, 0.625, 0.2342], ["Sb", 0.625, 0.375, 0.2342], ["Sb", 0.875, 0.125, 0.2342], ["Sb", 0.625, 0.875, 0.2342], ["Sb", 0.875, 0.625, 0.2342], ["Ga", 0.0, 0.25, 0.1873], ["Ga", 0.25, 0.0, 0.1873], ["Ga", 0.0, 0.75, 0.1873], ["Ga", 0.25, 0.5, 0.1873], ["Ga", 0.5, 0.25, 0.1873], ["Ga", 0.75, 0.0, 0.1873], ["Ga", 0.5, 0.75, 0.1873], ["Ga", 0.75, 0.5, 0.1873], ["Sb", 0.125, 0.125, 0.1405], ["Sb", 0.375, 0.375, 0.1405], ["Sb", 0.125, 0.625, 0.1405], ["Sb", 0.375, 0.875, 0.1405], ["Sb", 0.625, 0.125, 0.1405], ["Sb", 0.875, 0.375, 0.1405], ["Sb", 0.625, 0.625, 0.1405], ["Sb", 0.875, 0.875, 0.1405], ["Ga", 0.0037, 0.992, 0.0948], ["Ga", 0.2566, 0.2459, 0.095], ["Ga", 0.9996, 0.4992, 0.095], ["Ga", 0.2542, 0.7488, 0.0921], ["Ga", 0.4974, 0.9994, 0.0928], ["Ga", 0.7473, 0.2532, 0.0921], ["Ga", 0.5082, 0.4987, 0.0912], ["Ga", 0.7464, 0.7499, 0.0913], ["Sb", 0.1333, 0.3767, 0.0525], ["Sb", 0.3633, 0.1185, 0.043], ["Sb", 0.1269, 0.8772, 0.0434], ["Sb", 0.3844, 0.6267, 0.0453], ["Sb", 0.6374, 0.3816, 0.0382], ["Sb", 0.8773, 0.1174, 0.0512], ["Sb", 0.6165, 0.8737, 0.0437], ["Sb", 0.8748, 0.6106, 0.0428], ["Ga", 0.0155, 0.2393, 0.0124], ["Ga", 0.1967, 0.04, 0.9955], ["Ga", 0.0282, 0.7161, 0.0046], ["Ga", 0.2478, 0.5043, 0.0047], ["Ga", 0.5182, 0.224, 0.0043], ["Ga", 0.7288, 0.0241, 0.0054], ["Ga", 0.4738, 0.7719, 0.9947], ["Ga", 0.8193, 0.4517, 0.9886], ["O", 0.5399, 0.8635, 0.6205], ["O", 0.1584, 0.7747, 0.9085], ["O", 0.1606, 0.9501, 0.6355], ["O", 0.407, 0.0141, 0.9018], ["O", 0.5125, 0.4803, 0.5178], ["O", 0.416, 0.7773, 0.8895], ["O", 0.2714, 0.8986, 0.849], ["O", 0.5737, 0.8443, 0.7301], ["O", 0.0827, 0.0021, 0.7902], ["O", 0.4778, 0.2488, 0.5169], ["O", 0.4954, 0.4143, 0.8167], ["Hf", 0.2251, 0.3822, 0.9063], ["Hf", 0.9486, 0.6512, 0.8108], ["O", 0.6963, 0.0256, 0.708], ["O", 0.9833, 0.316, 0.6812], ["Hf", 0.1122, 0.1229, 0.9102], ["Ti", 0.5807, 0.241, 0.6115], ["Hf", 0.5865, 0.159, 0.7016], ["Ti", 0.2421, 0.673, 0.7853], ["Ti", 0.9252, 0.328, 0.6233], ["Ti", 0.8818, 0.3582, 0.8009], ["O", 0.1457, 0.6374, 0.5873], ["Hf", 0.1898, 0.2736, 0.6306], ["Ti", 0.6559, 0.1644, 0.9321], ["O", 0.8474, 0.3878, 0.4867], ["Ti", 0.3959, 0.0843, 0.7841], ["O", 0.3205, 0.7546, 0.6068], ["Hf", 0.41, 0.8135, 0.8278], ["O", 0.4971, 0.3663, 0.5924], ["Ti", 0.1247, 0.6427, 0.9325], ["Hf", 0.0173, 0.9557, 0.6679], ["O", 0.9236, 0.6496, 0.8738], ["O", 0.5022, 0.2058, 0.947], ["O", 0.826, 0.8862, 0.8718], ["O", 0.9269, 0.9207, 0.9381], ["O", 0.9244, 0.0936, 0.6969], ["O", 0.9524, 0.6323, 0.7442], ["Hf", 0.9789, 0.8108, 0.8972], ["O", 0.3877, 0.7448, 0.7682], ["O", 0.748, 0.2722, 0.9321], ["Ti", 0.4987, 0.0024, 0.6242], ["O", 0.262, 0.2075, 0.9139], ["O", 0.578, 0.2482, 0.8787], ["O", 0.636, 0.6385, 0.6082], ["O", 0.7149, 0.9319, 0.7925], ["O", 0.2717, 0.1617, 0.6635], ["O", 0.8666, 0.8804, 0.4924], ["Ti", 0.895, 0.2333, 0.7191], ["O", 0.3509, 0.3924, 0.4781], ["O", 0.2401, 0.246, 0.5199], ["O", 0.1856, 0.8156, 0.7786], ["O", 0.0694, 0.8383, 0.5755], ["O", 0.712, 0.2424, 0.5055], ["Hf", 0.3082, 0.8874, 0.9164], ["O", 0.5031, 0.5377, 0.8939], ["O", 0.8737, 0.3166, 0.8629], ["O", 0.6774, 0.6958, 0.5103], ["O", 0.8568, 0.2002, 0.6304], ["O", 0.5811, 0.7867, 0.8429], ["Ti", 0.0034, 0.7281, 0.6005], ["O", 0.12, 0.1695, 0.5927], ["O", 0.5183, 0.1247, 0.5839], ["O", 0.8478, 0.4409, 0.6454], ["O", 0.0488, 0.4929, 0.5194], ["O", 0.0381, 0.0822, 0.5099], ["O", 0.921, 0.3354, 0.9834], ["O", 0.0906, 0.4282, 0.7372], ["O", 0.0379, 0.3539, 0.8122], ["O", 0.0264, 0.7912, 0.834], ["Hf", 0.8004, 0.5921, 0.6138], ["O", 0.8551, 0.7334, 0.5952], ["Ti", 0.151, 0.1286, 0.5399], ["Hf", 0.9187, 0.3046, 0.9217], ["O", 0.3621, 0.8448, 0.97], ["Ti", 0.9293, 0.7376, 0.7044], ["Hf", 0.3793, 0.3675, 0.5404], ["O", 0.8152, 0.8204, 0.7163], ["O", 0.0363, 0.8664, 0.7205], ["O", 0.8994, 0.3343, 0.567], ["O", 0.3101, 0.3245, 0.5985], ["O", 0.1309, 0.5215, 0.9047], ["O", 0.4345, 0.5358, 0.6411], ["Ti", 0.7801, 0.3586, 0.5396], ["O", 0.4905, 0.1564, 0.7508], ["O", 0.8676, 0.5041, 0.8216], ["O", 0.3908, 0.1746, 0.8308], ["O", 0.2536, 0.0838, 0.7688], ["O", 0.4412, 0.949, 0.7937], ["Hf", 0.2266, 0.8838, 0.582], ["O", 0.713, 0.643, 0.887], ["O", 0.1359, 0.0389, 0.7017], ["O", 0.2782, 0.5033, 0.5521], ["Hf", 0.4126, 0.1717, 0.8965], ["O", 0.6459, 0.1459, 0.9925], ["O", 0.2361, 0.4274, 0.8412], ["Ti", 0.0839, 0.5051, 0.5714], ["Ti", 0.4143, 0.3965, 0.6403], ["O", 0.565, 0.7189, 0.9555], ["O", 0.2003, 0.0008, 0.9402], ["O", 0.107, 0.5888, 0.8026], ["Ti", 0.5395, 0.4121, 0.8697], ["O", 0.691, 0.4231, 0.8679], ["Hf", 0.604, 0.5965, 0.5459], ["Ti", 0.8091, 0.5394, 0.8801], ["O", 0.8052, 0.7318, 0.805], ["O", 0.8629, 0.6245, 0.6735], ["O", 0.0887, 0.5559, 0.6779], ["O", 0.9894, 0.704, 0.9476], ["O", 0.9606, 0.2073, 0.7689], ["Hf", 0.5547, 0.6878, 0.8989], ["O", 0.3975, 0.8843, 0.4876], ["O", 0.309, 0.6744, 0.8313], ["O", 0.87, 0.973, 0.6389], ["Ti", 0.2786, 0.0194, 0.6672], ["O", 0.7375, 0.1177, 0.8795], ["Hf", 0.1172, 0.1775, 0.792], ["Ti", 0.2937, 0.6501, 0.5633], ["Ti", 0.7038, 0.9033, 0.7377], ["Ti", 0.1258, 0.9047, 0.8317], ["O", 0.2819, 0.4345, 0.9575], ["Ti", 0.7288, 0.2626, 0.8581], ["O", 0.9585, 0.5659, 0.5915], ["O", 0.0755, 0.385, 0.6106], ["O", 0.4687, 0.0427, 0.6767], ["O", 0.0982, 0.1491, 0.9785], ["O", 0.3889, 0.3455, 0.881], ["O", 0.7534, 0.2767, 0.8042], ["O", 0.3515, 0.9777, 0.6167], ["O", 0.7379, 0.4962, 0.5609], ["Ti", 0.1951, 0.489, 0.7054], ["O", 0.4544, 0.6539, 0.5648], ["O", 0.2317, 0.3035, 0.7793], ["Ti", 0.7284, 0.83, 0.8314], ["O", 0.2713, 0.3915, 0.6719], ["O", 0.0618, 0.9631, 0.8773], ["O", 0.2525, 0.7588, 0.5292], ["O", 0.8734, 0.3955, 0.7454], ["O", 0.1541, 0.6233, 0.9874], ["Ti", 0.8433, 0.0123, 0.9088], ["Hf", 0.48, 0.7072, 0.6245], ["O", 0.0795, 0.3014, 0.9147], ["Ti", 0.8011, 0.0855, 0.6598], ["O", 0.2321, 0.0075, 0.5447], ["O", 0.7481, 0.2233, 0.7075], ["O", 0.6467, 0.1198, 0.6426], ["O", 0.8476, 0.4718, 0.9298], ["O", 0.0026, 0.7856, 0.6538], ["Ti", 0.1593, 0.9422, 0.744], ["Hf", 0.947, 0.4869, 0.7], ["O", 0.5778, 0.0453, 0.503], ["O", 0.303, 0.9193, 0.714], ["O", 0.734, 0.0225, 0.9467], ["O", 0.4271, 0.7339, 0.6824], ["Hf", 0.3575, 0.335, 0.8191], ["O", 0.9403, 0.1368, 0.9153], ["O", 0.6848, 0.2692, 0.5763], ["Ti", 0.4271, 0.8236, 0.7236], ["Ti", 0.5893, 0.1679, 0.5292], ["Ti", 0.1426, 0.4394, 0.7944], ["O", 0.2642, 0.5486, 0.7506], ["O", 0.1307, 0.1599, 0.8491], ["O", 0.5204, 0.2893, 0.6655]]}, "definitions": "The barrier for holes is the channel's valence edge less the insulator's, and that for electrons is the insulator's conduction edge less the channel's. By our own rule, the glass's valence edge passes over one filled level for every 20 anions, which in oxides usually puts it 0.2 to 0.7 eV under the highest, and with nitrogen can put it further. Its conduction edge passes over up to as many empty levels that are spread over fewer than ten atoms.", "run_times": ["r²SCAN and HSE06 on the channel's crystal in our DFT code (8 atoms): 64 s on 16 vCPUs (AMD EPYC).", "melt, quench and vibrations of the glass with PET-MAD, 6 runs (105 atoms): 894 to 1,101 s each on 4 vCPUs (Intel Xeon).", "r²SCAN relaxation of the glass in our DFT code, 6 runs (105 atoms): 194 to 494 s each on 16 vCPUs (AMD EPYC).", "levels of the glass in our DFT code, once with HSE06 and twice with dielectric-dependent PBE0, 6 runs (105 atoms): 345 to 821 s each on 16 vCPUs (AMD EPYC, Intel Xeon).", "melt and quench of the insulator on the channel with PET-MAD, 10 runs (250 atoms): 486 to 1,178 s each on 16 vCPUs (AMD EPYC, Intel Xeon).", "r²SCAN relaxation of the stack in our DFT code, 10 runs (250 atoms): 453 to 1,025 s each on 16 vCPUs (AMD EPYC, Intel Xeon)."]}